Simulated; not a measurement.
{"formula": "Cu2InGaS4", "space_group": "I-42m", "property": "Seebeck coefficient against doping and temperature", "of": {"carriers": "electrons"}, "method": {"name": "Boltzmann equation at a constant relaxation time, on HSE06's bands with spin–orbit coupling, as our own script fitted them to its levels and r²SCAN's", "program": "The DFT code and BoltzTraP2 26.3.1", "known_error": "In our tests on 16 doped crystals with gaps under 1 eV in r²SCAN, it missed 66 measured coefficients by 20 μV/K in the median, and nine in ten by under 70."}, "notes": ["BoltzTraP2 interpolated the bands from 220 k-points that symmetry leaves distinct, and misses further points near the edges by about 1 meV.", "Each mass is that of one parabolic band with as many electrons and the same conductivity or Seebeck coefficient.", "The values without an axis are for grains of all orientations side by side.", "While one sign of carrier conducts, the coefficient depends on how the relaxation time changes with energy, and not on its length. The second set of values has scattering in proportion to the density of states, which in doped crystals missed measurements by more, nearly always falling short, and sometimes had the wrong sign.", "Doping only moves the Fermi level in the static crystal's bands, which is crude at 10²¹ per cm³. Phonon drag and polarons are left out, and whether the crystal can be so doped or so heated isn't calculated.", "The remaining notes are on the crystal's structure and ground state.", "r²SCAN puts Cu's and Ag's filled d levels too high, so such a compound's gap is typically 0.6 to 1.1 eV too narrow, and can close."], "caution": "Some of these results are doubtful; see the notes after them.", "values": {"net_doping_per_cm3": [1e+18, 1e+19, 1e+20, 1e+21], "seebeck_coefficient_microvolt_per_K": {"300 K": [-272, -107, -29, null], "600 K": [-364, -180, -60, null], "900 K": [-423, -233, -94, null]}, "seebeck_coefficient_with_scattering_by_density_of_states_microvolt_per_K": {"300 K": [-220, -68, -8, null], "600 K": [-307, -127, -18, null], "900 K": [-359, -171, -30, null]}, "seebeck_coefficient_by_axis_microvolt_per_K": {"a": {"300 K": [-273, -107, -30, null], "600 K": [-365, -181, -61, null], "900 K": [-424, -234, -96, null]}, "c": {"300 K": [-271, -106, -28, null], "600 K": [-363, -178, -58, null], "900 K": [-420, -230, -90, null]}}, "conductivity_over_relaxation_time_1e18_per_ohm_m_s": {"300 K": [0.15, 1.4, 10, null], "600 K": [0.14, 1.3, 10, null], "900 K": [0.13, 1.2, 9.8, null]}, "conductivity_over_relaxation_time_by_axis_1e18_per_ohm_m_s": {"a": {"300 K": [0.15, 1.4, 11, null], "600 K": [0.14, 1.4, 11, null], "900 K": [0.13, 1.3, 10, null]}, "c": {"300 K": [0.15, 1.3, 9.6, null], "600 K": [0.13, 1.3, 9.3, null], "900 K": [0.12, 1.2, 9.0, null]}}, "undoped_seebeck_coefficient_microvolt_per_K": {"900 K": -468}, "undoped_seebeck_coefficient_with_scattering_by_density_of_states_microvolt_per_K": {"900 K": -782}, "undoped_seebeck_coefficient_by_axis_microvolt_per_K": {"a": {"900 K": -470}, "c": {"900 K": -463}}, "undoped_conductivity_over_relaxation_time_1e18_per_ohm_m_s": {"900 K": 0.001}, "undoped_conductivity_over_relaxation_time_by_axis_1e18_per_ohm_m_s": {"a": {"900 K": 0.001}, "c": {"900 K": 0.00095}}, "undoped_carriers_of_each_sign_per_cm3": {"900 K": 6300000000000000.0}, "fermi_level_above_the_conduction_band_bottom_eV": {"300 K": [-0.01, 0.08, 0.36, null], "600 K": [-0.09, 0.06, 0.35, null], "900 K": [-0.19, 0.01, 0.33, null]}, "conductivity_mass_in_electron_masses": {"300 K": [0.19, 0.2, 0.27, null], "600 K": [0.2, 0.21, 0.28, null], "900 K": [0.22, 0.23, 0.29, null]}, "seebeck_mass_in_electron_masses": {"300 K": [0.18, 0.18, 0.21, null], "600 K": [0.18, 0.19, 0.22, null], "900 K": [0.19, 0.2, 0.24, null]}, "highest_power_factor_over_relaxation_time_1e10_W_per_m_K2_s": {"300 K": 1.7, "600 K": 4.5, "900 K": 11}, "doping_at_that_power_factor_per_cm3": {"300 K": 7e+18, "600 K": 2e+19, "900 K": 2e+20}, "seebeck_coefficient_at_that_power_factor_microvolt_per_K": {"300 K": -132, "600 K": -136, "900 K": -78}, "with_a_coefficient_of_at_least_100_microvolt_per_K": {"highest_power_factor_over_relaxation_time_1e10_W_per_m_K2_s": {"900 K": 8.5}, "doping_at_that_power_factor_per_cm3": {"900 K": 8e+19}, "seebeck_coefficient_at_that_power_factor_microvolt_per_K": {"900 K": -101}}, "gap_of_these_bands_eV": 1.42}, "structure": {"cell": {"a": 5.427, "c": 10.775}, "sites": [["Cu", "4d", 0, 0.5, 0.25], ["In", "2a", 0, 0, 0], ["Ga", "2b", 0, 0, 0.5], ["S", "8i", 0.2346, 0.2346, 0.3672]], "relaxed_in": "r²SCAN", "starting_structure": "a calculated one from the Alexandria database"}, "ground_state": {"method": "r²SCAN", "program": "dft", "energy_above_hull_meV_per_atom": 3, "magnetic_order": "none"}, "notes_on_the_results": {"notes": ["The bands are r²SCAN's, corrected by a fit to HSE06's own levels at 47 k-points. Near the edges the fit misses a point that is left out of it by about 3 meV, on average.", "The bands have a gap of 1.42 eV, against a gap of 0.57 eV in r²SCAN with spin–orbit coupling.", "Within 0.3 eV of their bottom, the conduction bands have minima at Γ (one valley).", "The undoped values hang on the gap, and the coefficient above all on the assumption that electrons and holes have the same relaxation time. At 900 K they hold only for a perfect crystal, since a real one's defects can outnumber so few carriers. At 900 K the coefficient can be tens of μV/K off, since the sums count no state over 18 kT from the Fermi level. At 300 and 600 K the gap is too wide for the sums to give them.", "A null Seebeck coefficient at one doping is where the Fermi level would lie over 0.5 eV beyond the gap, which wasn't calculated.", "The highest power factor is sought among the dopings of 10¹⁷ to 10²¹ per cm³ that give the coefficient the carriers' own sign, and leave the Fermi level within 0.5 eV of the gap. At 900 K it is still rising at one of those limits. At 900 K its coefficient is under 100 μV/K in size, so the carriers' own conduction of heat would leave a poor thermoelectric."]}, "run_times": {"this_property": ["r²SCAN+SOC single point with band energies, 5 runs (8 atoms, 147 k-points): from 11 s (bands at 30 k-points) to 22 s (bands at 76 k-points) on 16 vCPUs (AMD EPYC), summing to 79 s.", "r²SCAN+SOC single point with band energies, 2 runs (8 atoms, 147 k-points): 19 s (bands at 6 k-points) and 26 s (bands at 5 k-points) on 4 vCPUs (AMD EPYC).", "Gaussian-process model of a hybrid's correction to the bands, 3 runs: 1 to 2 s each on 4 vCPUs (Intel Xeon), summing to 4 s.", "HSE06+SOC single point with band energies, 2 runs (8 atoms, 3×3×3 k-mesh, light settings): 79 s (bands at 18 k-points) and 93 s (bands at 23 k-points) on 16 vCPUs (AMD EPYC).", "BoltzTraP2, band interpolation and Boltzmann transport (8 atoms, 10 bands, 220 irreducible k-points): 10 s on 4 vCPUs (Intel Xeon).", "BoltzTraP2, band interpolation and search for valleys (8 atoms, 10 bands, 220 irreducible k-points): 14 s on 4 vCPUs (Intel Xeon).", "Together these used 72 vCPU-minutes."]}}